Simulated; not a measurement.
{"subject": "Segregation of S in place of Al to the coincidence interface of NiAl(110) with N-terminated wurtzite AlN(000-1)", "series": ["Guests in place of Al at the coincidence interface of NiAl(110) with N-terminated wurtzite AlN(000-1), in which the guest changes", "S in place of Al at the interfaces of NiAl (CsCl type), in which the other material or the faces that meet changes"], "method": "Plane-wave PAW r²SCAN, at a cutoff of 510 eV, with no spin–orbit coupling, zero-point energy or entropy. The periodic cell has 196 sites and one guest for every 0.93 nm² of the interface, 8.1 Å from its images. Its size is fixed, and its second interface, whose atoms are held, is 14.2 Å away across the NiAl. The learned potential PET-MAD proposed forms at the interface from 71 starts. r²SCAN relaxed 7 of those forms, mostly the likeliest to be lowest. The perfect crystal, in a cell of 128 sites, was searched likewise. Throughout, the perfect crystal included, the guest replaces one Al atom. It may prefer another sort of site, which isn't compared here. A guest beside a vacancy wasn't tried, and a large one may lie lower there. Nor was it tried on the sites of the AlN or inside that, where it may lie lower. Relaxations ran to 0.015 eV/Å, looser than the program's default, on 4 k-points with a Gaussian smearing of 0.25 eV. Each energy is a single point on 26 k-points, at a smearing of 0.15 eV, with a search for lower electronic states, extrapolated to no smearing. In those the program solves a few k-points and interpolates to the rest, which isn't its default, and the search's trials take a coarser mesh. The other cells' meshes are about as dense. The other methods are such single points on r²SCAN's lowest structures, scaled to their own volume of NiAl: PBEsol (480 eV, lengths × 0.9993) and RPBE (480 eV, lengths × 1.0186). Neighbours are an element's atoms up to 1.25 times as far as its nearest. A segregation energy is a form's energy less that of the guest's lowest form in the perfect crystal, so a negative one means that the interface binds it. Whether the guest would dissolve or precipitate isn't tested.", "known_errors": "In our tests on 6 cases at interfaces, twice the area moved the lowest segregation energy by 0.04 eV on average (8% of the mean size, and at most 0.11 eV), and the change in the work of separation by 0.07 eV on average (8% of the mean size, and at most 0.18 eV). Harder searches on other potentials found a form over 0.05 eV lower, in the bulk or at the interface, in none of 20 random cases, and on the faces in 4 of 20. None of those tests had a compound wire or SiO2. ", "lab_check": "Too few measurements could be compared to pass or fail our segregation energies at interfaces. Against the only one, a loosely measured enthalpy at Al's interface with Al₂O₃, r²SCAN bound the guest too weakly, by 57% of the measured size.", "clean_interface": {"method": "r²SCAN", "surface_cells_of_wire_and_partner": [8, 11], "angle_between_their_shortest_lattice_vectors_deg": 12.4, "wire_strain_percent": 0, "partner_principal_strains_percent": [3.7, -2.7], "wire_thickness_A": 14.2, "partner_thickness_A": 10.3, "wire_atoms_in_a_full_layer": 16, "wire_atoms_added_at_the_interface": -4, "wires_outer_layers": [{"atoms": 12, "spacing_from_the_partners_first_layer_A": 1.84}], "pairs_across_the_interface": {"Al-Al": {"shortest_A": 2.65, "within_2.9_A": {"pairs_per_nm2": 6.5, "mean_A": 2.77}}, "Al-N": {"shortest_A": 1.88, "within_2.3_A": {"pairs_per_nm2": 7.5, "mean_A": 1.94}}, "Ni-Al": {"shortest_A": 2.72, "within_2.94_A": {"pairs_per_nm2": 5.4, "mean_A": 2.83}}, "Ni-N": {"shortest_A": 1.98, "within_2.34_A": {"pairs_per_nm2": 5.4, "mean_A": 2.03}}}, "work_of_separation_J_m2": 3.96, "parted_face": "The faces keep the interface's own arrangement or number of atoms, so they aren't both perfect.", "work_of_adhesion_against_a_perfect_face_J_m2": 3.44, "work_of_parting_one_layer_within_the_wire_J_m2": 3.42, "found_by": "learned potentials' searches over translations and the number of the wire's formula units, with the lowest forms relaxed in r²SCAN. The orientation and termination were chosen, and the interface was kept sharp.", "antisites": "The clean interface already has Ni on a site of the crystal's Al (2.8 Å from the plane). Sites here are named by their atoms in the clean cell. So a guest or vacancy in such an atom's place is really on the other sublattice, and its binding includes that antisite's removal, while the other element in its place restores the crystal's order."}, "in_the_perfect_crystal": [{"form": "in place of Al", "r²SCAN": {"site_without_the_guest": {"neighbours": "8 Ni at a mean 2.48 Å and 6 Al at a mean 2.86 Å", "Voronoi_volume_A3": 11.7}, "guest_to_neighbours_A": {"Ni": [2.27, 2.28, 2.42, 2.43, 2.45, 2.46, 2.71, 2.74], "Al": [2.77, 2.78, 2.91, 2.95, 3.06, 3.07]}, "guest_Voronoi_volume_A3": 11.6, "largest_move_of_the_host_A": 0.08, "guest_Bader_charge_e": -0.79}}], "at_the_interface": [{"form": "in place of Al, 1.5 Å from the plane (the tightest site)", "such_places_per_nm2": 1.08, "r²SCAN": {"site_without_the_guest": {"neighbours": "2 N at a mean 2.22 Å, 6 Ni at a mean 2.49 Å and 5 Al at a mean 2.96 Å", "Voronoi_volume_A3": 11.7}, "guest_off_that_site_A": 0.78, "guest_to_neighbours_A": {"Ni": [2.15, 2.17, 2.21, 2.22, 2.61], "Al": [2.48, 2.48]}, "guest_Voronoi_volume_A3": 12.0, "largest_move_of_the_host_A": 0.43, "guest_Bader_charge_e": -1.04, "segregation_energy_eV": -2.28}}, {"form": "off its site, 1.6 Å from the plane, with one Al site left empty 1.8 Å away", "such_places_per_nm2": 1.08, "r²SCAN": {"site_without_the_guest": {"neighbours": "6 Ni at a mean 2.43 Å and 5 Al at a mean 2.79 Å", "Voronoi_volume_A3": 14.2}, "guest_off_that_site_A": 1.77, "guest_to_neighbours_A": {"Ni": [2.17, 2.17], "Al": [2.31, 2.53, 2.56]}, "guest_Voronoi_volume_A3": 15.3, "largest_move_of_the_host_A": 0.54, "guest_Bader_charge_e": -1.3, "segregation_energy_eV": -2.25}}, {"form": "in place of Al, 0.9 Å from the plane", "such_places_per_nm2": 1.08, "r²SCAN": {"site_without_the_guest": {"neighbours": "1 N at a mean 1.90 Å and 3 Ni at a mean 2.41 Å", "Voronoi_volume_A3": 14.9}, "guest_off_that_site_A": 0.48, "guest_to_neighbours_A": {"Ni": [2.22, 2.23, 2.33], "Al": [2.36, 2.69, 2.86, 2.93], "N": [2.81, 3.06, 3.39]}, "guest_Voronoi_volume_A3": 15.5, "largest_move_of_the_host_A": 0.46, "guest_Bader_charge_e": -1.1, "segregation_energy_eV": -1.9}}, {"form": "in place of Al, 1.5 Å from the plane (the roomiest site)", "such_places_per_nm2": 1.08, "r²SCAN": {"site_without_the_guest": {"neighbours": "1 N at a mean 1.94 Å and 4 Ni at a mean 2.50 Å", "Voronoi_volume_A3": 15.8}, "guest_off_that_site_A": 0.7, "guest_to_neighbours_A": {"Ni": [2.15, 2.19, 2.24, 2.29], "Al": [2.57, 3.16]}, "guest_Voronoi_volume_A3": 15.4, "largest_move_of_the_host_A": 0.4, "guest_Bader_charge_e": -0.75, "segregation_energy_eV": -1.67}}, {"form": "in place of Al, 2.1 Å from the plane", "such_places_per_nm2": 1.08, "r²SCAN": {"site_without_the_guest": {"neighbours": "8 Ni at a mean 2.48 Å and 6 Al at a mean 3.12 Å", "Voronoi_volume_A3": 13.3}, "guest_off_that_site_A": 1.01, "guest_to_neighbours_A": {"Ni": [2.18, 2.23, 2.24, 2.29, 2.38], "Al": [2.48, 3.01]}, "guest_Voronoi_volume_A3": 13.4, "largest_move_of_the_host_A": 0.45, "guest_Bader_charge_e": -0.88, "segregation_energy_eV": -1.54}}, {"form": "in place of Al, 1.8 Å from the plane", "such_places_per_nm2": 1.08, "r²SCAN": {"site_without_the_guest": {"neighbours": "7 Ni at a mean 2.44 Å and 6 Al at a mean 2.94 Å", "Voronoi_volume_A3": 12.8}, "guest_off_that_site_A": 1.36, "guest_to_neighbours_A": {"Ni": [2.2, 2.21, 2.25], "Al": [2.4, 2.42, 2.84]}, "guest_Voronoi_volume_A3": 14.2, "largest_move_of_the_host_A": 0.37, "guest_Bader_charge_e": -1.18, "segregation_energy_eV": -1.33}}], "lowest_form": {"segregation_energy_eV": {"r²SCAN": -2.28, "PBEsol": -1.77, "RPBE": -1.95}, "agreement": "The methods agree on the sign. In r²SCAN, PBEsol and RPBE the interface binds the guest. They span 0.51 eV, or 22% of the largest."}, "cohesion": {"method": "The cell is parted between its two materials by 13 Å of vacuum, with a dipole correction, and relaxed. The change in the work of separation is the guest's energy on the faces less that in its lowest form at the interface (Rice and Wang's measure), so a positive one strengthens it and a negative one embrittles it. This is ideal brittle parting, with no plasticity, and it matters only as far as the guest gathers there. r²SCAN relaxed 6 of the potential's forms on the faces. The two materials stay joined at the cell's second interface.", "lab_check": "This sort missed its lab check, of the sign of a guest's effect on adhesion. With the guest in the lowest form that counted on either face, r²SCAN (in some cases r²SCAN+rVV10) had the right sign in 12 of 13 cases where it lowers a measured adhesion, and in 6 of 11 where it raises one (3 of 11 before we found values on oxides' faces unsound, and stopped counting them). With the guest kept on the wire's face those were 9 of 13 and 9 of 11. Most of the measurements are loose, and a bare face can be far more reactive than a real one.", "doubts": ["Some of these results are doubtful; see the notes after them."], "with_the_guest_on_the_face_of_the_wire": {"form": "in place of Al, 0.2 Å beyond the outermost plane of the face of NiAl", "r²SCAN": {"site_without_the_guest": {"neighbours": "3 Ni at a mean 2.44 Å and 4 Al at a mean 2.86 Å"}, "guest_off_that_site_A": 0.95, "guest_to_neighbours_A": {"Ni": [2.19, 2.32], "Al": [2.25]}, "largest_move_of_the_host_A": 0.18, "guest_Bader_charge_e": -1.07, "change_in_work_function_eV": -0.04, "segregation_energy_eV": -3.68}, "change_in_work_of_separation_eV_per_guest": {"r²SCAN": -1.4, "PBEsol": -1.4, "RPBE": -1.43}, "at_this_coverage": {"r²SCAN": {"J_m2": -0.24, "percent_of_the_clean_work": -6.1}}, "agreement": "The methods agree on the sign. In r²SCAN, PBEsol and RPBE it lowers the work of this parting, which may not be the easiest. They span 0.03 eV, or 2% of the largest."}, "with_the_guest_on_the_face_of_the_other_material": "No form there counted, so there's no value, though that parting may be the easier one.", "notes_on_the_results": {"doubts": ["In r²SCAN, PBEsol and RPBE, on the faces, the cell without the guest is magnetic, and the guest can change its moments.", "The clean NiAl parts more easily within itself, so this isn't where the joint would break, and its own atoms may also gain by staying on the other face."]}}, "structure": {"about": "The lowest form at the interface, relaxed in r²SCAN, in Å, from the guest outwards. The interface is normal to z.", "cell": [[0.0, 8.099, 0.0], [-11.454, 0.0, 0.0], [0.233, -0.344, 24.457]], "atoms": "S 0.00 0.00 0.00; Ni -1.73 0.12 -1.26; Ni 1.45 1.48 0.63; Ni -1.18 -1.79 0.56; Ni 1.76 -0.03 -1.34; Al 0.08 2.08 -1.34; Al 0.22 -2.08 -1.34; Ni -1.59 1.98 0.59; N -0.87 -1.30 2.53; N 1.27 1.00 2.56; Ni 1.86 -2.42 0.61; Al 0.89 -0.79 2.97; Al 0.05 0.03 -3.32; Al -3.47 0.04 0.63; N -1.85 1.67 2.53; Al -2.85 -1.97 -1.31; Al 3.66 0.38 0.52; Al -0.12 2.13 3.08; Al -2.16 -0.08 3.07; Ni 3.06 2.02 -1.27; N 2.27 -1.99 2.45; Al 3.04 -2.01 -1.35; Al -2.96 2.18 -1.33; Al 0.13 3.95 0.72; Ni -1.34 -2.00 -3.32; Ni -1.38 2.04 -3.30; Ni 1.50 2.05 -3.31; Ni 1.49 -1.97 -3.38; Ni -1.34 -3.99 -1.22; Al -2.82 0.03 -3.41; Al -1.18 -3.01 3.11; Al 2.99 1.44 3.05; Ni 1.60 4.02 -1.28; Al 2.92 0.05 -3.45; N -3.91 -0.50 2.38; Ni -4.35 0.14 -1.49; Al 3.03 3.43 0.64; N 0.20 3.90 2.60; Ni 4.41 0.00 -1.61; Al -2.76 -3.84 0.69; N 4.32 0.22 2.30; N 0.93 -0.83 4.92; Ni -4.46 2.45 0.58; Al 4.03 -1.57 2.90; Al 1.95 -3.71 3.09; N -2.91 -3.51 2.53; Al 0.07 4.07 -3.33; N 3.35 3.22 2.50; Al -3.24 2.82 3.07; N -0.12 2.12 4.99; N -2.20 -0.09 4.96; Ni -1.36 0.03 -5.40; Ni 1.46 0.02 -5.41; Al -4.26 -2.27 2.98; Al 1.27 0.92 5.49; Al -0.81 -1.27 5.52; Al 0.07 2.04 -5.35; Al 0.05 -2.01 -5.39; Ni -4.20 -2.04 -3.39; Ni -4.27 2.08 -3.39; Ni 4.33 -2.01 -3.44; Ni 4.36 2.04 -3.42; Al -2.79 4.09 -3.33; Ni -4.33 -3.90 -1.28; N 3.04 1.39 4.94; N -1.17 -3.04 5.01; Al 2.94 4.03 -3.32; Ni 4.39 -3.94 -1.28; N -4.99 2.41 2.48; Al -1.86 1.67 5.53; Al 5.61 2.07 -1.30; Al -5.66 -1.88 -1.45; Al -5.36 0.66 2.92; Al 2.31 -2.00 5.49; Al -2.79 2.04 -5.37; Al -2.78 -2.02 -5.39; Al 2.91 -2.01 -5.42; Al 2.91 2.05 -5.41; N 4.06 -1.57 4.84; N 1.97 -3.77 4.98; N 5.47 -2.80 2.34; N -3.25 2.84 4.97; Al -5.65 0.02 -3.52; Al 0.22 3.87 5.54; Al 5.73 -3.53 0.62; Al -3.95 -0.54 5.49; Ni -1.36 4.05 -5.37; N -4.29 -2.29 4.89; Ni 1.48 4.08 -5.36; Ni -4.20 0.01 -5.47; Al 5.11 3.58 3.08; Ni 4.34 0.01 -5.47; Al 4.40 0.17 5.48; Al -2.92 -3.49 5.51; Al 3.36 3.14 5.53; N -5.33 0.63 4.86; Al 0.05 0.01 -7.42; N 1.26 0.95 7.40; N -0.82 -1.24 7.43; Al -5.67 4.09 -3.37; Ni -1.37 2.04 -7.39; Al -4.99 2.38 5.50; Ni -1.38 -2.01 -7.45; Ni 1.47 -2.02 -7.43; N -1.87 1.69 7.43; Ni 1.48 2.03 -7.44; Ni -4.22 4.04 -5.37; Al -2.79 0.01 -7.43; N 5.10 3.59 4.95; Al 2.91 0.01 -7.44; N 2.31 -1.98 7.41; Ni 4.34 4.08 -5.37; Al -5.64 -2.02 -5.42; Al 0.93 -0.80 8.02; Al -5.68 2.04 -5.42; Al 5.42 -2.74 5.49; Al -0.12 2.13 7.98; Al -2.20 -0.06 7.99; N -3.95 -0.52 7.39; N 0.23 3.90 7.44; Al 0.06 4.06 -7.40; Al -1.17 -3.00 7.95; N 4.39 0.20 7.38; Al 3.01 1.39 7.95; N -2.93 -3.46 7.41; N 3.36 3.16 7.42; Ni -4.23 2.04 -7.41; Ni -4.21 -2.01 -7.46; Ni 4.36 -2.01 -7.42; Ni 4.35 2.03 -7.46; Al -2.80 4.06 -7.39; Al 2.92 4.06 -7.40; Al 1.99 -3.74 7.98; Al -3.25 2.87 8.00; Al 4.05 -1.54 8.00; N -4.99 2.41 7.40; Al -4.30 -2.27 7.95; Al -5.66 0.01 -7.44; Ni -1.39 0.03 -9.41; Ni 1.47 0.00 -9.42; N 5.41 -2.73 7.39; Al -5.33 0.66 7.96; Al 0.05 2.03 -9.45; Al 0.03 -2.01 -9.47; N 0.93 -0.82 9.94; Al -2.82 2.03 -9.44; Al 2.94 -2.03 -9.44; N -0.12 2.12 9.88; Al 2.93 2.02 -9.49; Al -2.82 -2.01 -9.53; Al 5.11 3.61 7.99; N -2.20 -0.09 9.91; Al -5.67 4.06 -7.39; Ni -1.41 4.06 -9.41; Ni -4.23 0.02 -9.44; Ni 1.50 4.06 -9.41; N -1.16 -3.03 9.85; N 3.01 1.36 9.84; Ni 4.37 -0.02 -9.44; Al -0.82 -1.30 10.51; Al 1.27 0.97 10.53; N 2.00 -3.78 9.89; N -3.24 2.87 9.91; N 4.06 -1.55 9.91; Al -1.86 1.68 10.57; N -4.30 -2.30 9.84; Al 2.33 -2.04 10.58; Ni -4.24 4.04 -9.38; Al 0.23 3.89 10.38; Ni 4.38 4.05 -9.38; Al -3.95 -0.57 10.45; Al -5.63 -2.02 -9.49; N -5.31 0.63 9.86; Al -5.68 2.02 -9.48; Al 4.40 0.23 10.48; Al -2.92 -3.45 10.45; Al 3.38 3.08 10.45; Al 0.05 0.01 -11.44; Ni 1.52 -2.02 -11.42; Ni -1.43 2.05 -11.44; N 5.13 3.59 9.90; Ni 1.47 2.02 -11.51; Al 2.90 -0.02 -11.43; Al -2.79 0.02 -11.48; Ni -1.37 -2.00 -11.60; Al -4.96 2.35 10.55; Al 0.06 4.05 -11.36; Al 5.44 -2.75 10.55; Al -2.83 4.04 -11.41; Al 2.93 4.06 -11.37; Ni -4.28 2.03 -11.49; Ni 4.41 -2.05 -11.46; Ni 4.34 1.98 -11.64; Ni -4.21 -2.01 -11.71; Al -5.67 -0.01 -11.46; Al -5.67 4.05 -11.42"}, "run_times": ["relaxations with the learned potential PET-MAD, which propose the guest's sites, 3 runs (128 to 196 atoms): 72 to 437 s each on 16 vCPUs (AMD EPYC, Intel Xeon).", "r²SCAN relaxation, 13 runs (128 to 196 atoms): 128 to 632 s each on 8 vCPUs (AMD EPYC, Intel Xeon).", "r²SCAN single point, with a search for lower electronic states, in the DFT code (128 atoms): 36 s on one H200.", "r²SCAN single point, with a search for lower electronic states, in the DFT code, 7 runs (128 to 196 atoms): 599 to 1,789 s each on 16 vCPUs (AMD EPYC, Intel Xeon, Intel Xeon Platinum 8375C).", "PBEsol stresses of the perfect crystal, for its lattice, in the DFT code (2 atoms): 5 s on 16 vCPUs (AMD EPYC).", "PBEsol single point, with a search for lower electronic states, in the DFT code, 2 runs (128 to 196 atoms): 82 to 354 s each on 16 vCPUs (AMD EPYC, Intel Xeon).", "PBEsol single point, with a search for lower electronic states, in the DFT code (128 atoms): 19 s on one H200.", "RPBE stresses of the perfect crystal, for its lattice, in the DFT code (2 atoms): 7 s on 16 vCPUs (AMD EPYC).", "RPBE single point, with a search for lower electronic states, in the DFT code, 2 runs (128 to 196 atoms): 105 to 549 s each on 16 vCPUs (AMD EPYC).", "RPBE single point, with a search for lower electronic states, in the DFT code, 4 runs (128 to 196 atoms): 23 to 104 s each on one H100.", "r²SCAN single point, with a search for lower electronic states, in the DFT code, 3 runs (196 atoms): 52 to 179 s each on one H100.", "PBEsol single point, with a search for lower electronic states, in the DFT code, 3 runs (196 atoms): 24 to 85 s each on one H100.", "r²SCAN relaxation, 3 runs (196 atoms): 30 to 36 s each on one H100.", "r²SCAN relaxation, 6 runs (196 atoms): 789 to 2,140 s each on 16 vCPUs (AMD EPYC, Intel Xeon, Intel Xeon 6975P-C)."]}